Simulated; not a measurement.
{"formula": "La2Pd4ZnGa3", "space_group": "P-4m2", "property": "relaxed structure and formation energy", "method": {"name": "r²SCAN", "program": "dft", "known_error": "On alloys and other crystals with few anions or none in our tests, it missed measured formation enthalpies by 0.05 eV per atom and volumes by 1.5% on average. Its competing phases and elements may have used any of our builds. Put on one zero, their energies agreed within 0.13 meV per atom in nine of ten, but about one magnetic run in fifty ended in another state."}, "notes": ["A learned potential took the relaxation's first steps, and DFT finished it. No distortion of lower symmetry was looked for, except any that an order of spins or orbitals brings, so the crystal may be unstable against one.", "The hull is built from a list of measured and predicted phases of these elements, in the same method. Most of those were relaxed by a learned potential and then loosely by DFT, which in a few left the potential's cell as it was.", "In our tests the cohesive energies of 22 transition metals missed by 0.4 eV per atom on average, and a compound carries its elements' errors in proportion.", "The states at the Fermi level are averaged over about 0.1 eV.", "A label such as Pd1 counts that element's sites, in the structure's order.", "Our list of phases has no other structure of this formula, so none was compared."], "structure": {"cell": {"a": 4.417, "c": 10.021}, "sites": [["La", "2g", 0, 0.5, 0.2491], ["Pd", "1a", 0, 0, 0], ["Pd", "1b", 0.5, 0.5, 0], ["Pd", "2g", 0, 0.5, 0.6275], ["Zn", "1c", 0.5, 0.5, 0.5], ["Ga", "1d", 0, 0, 0.5], ["Ga", "2g", 0, 0.5, 0.877]], "relaxed_in": "r²SCAN", "before_relaxation": {"source": "a calculated one from the Alexandria database", "space_group": "P-4m2", "cell": {"a": 4.376, "c": 10.4}, "sites": [["La", "2g", 0, 0.5, 0.2503], ["Pd", "1a", 0, 0, 0], ["Pd", "1b", 0.5, 0.5, 0], ["Pd", "2g", 0, 0.5, 0.6318], ["Zn", "1c", 0.5, 0.5, 0.5], ["Ga", "1d", 0, 0, 0.5], ["Ga", "2g", 0, 0.5, 0.8745]]}}, "values": {"formation_energy_eV_per_atom": -0.828, "energy_above_hull_meV_per_atom": 0, "cohesive_energy_eV_per_atom": 4.25, "band_gap_eV": 0.0, "states_at_fermi_level_per_eV_per_atom": 0.65, "unenhanced_sommerfeld_coefficient_mJ_per_K2_per_mol_of_atoms": 1.54, "density_g_per_cm3": 8.31, "volume_Å3_per_atom": 19.55, "magnetic_order": "none", "dimensions_of_bonding": 3, "is_polar": false, "nearest_neighbours_Å": {"Pd–Ga": 2.5, "Pd–Zn": 2.55, "La–Pd": 3.33}, "neighbours": {"La": "8 Pd (4 at 3.33 and 4 at 3.36 Å), 2 Zn at 3.35 Å and 6 Ga (2 at 3.35 and 4 at 3.37 Å)", "Pd1 and Pd2": "4 Ga at 2.53 Å, 4 Pd at 3.12 Å and 4 La at 3.33 Å", "Pd3": "3 Ga (1 at 2.50 and 2 at 2.55 Å), 2 Zn at 2.55 Å and 4 La at 3.36 Å", "Zn": "4 Pd at 2.55 Å, 4 Ga at 3.12 Å and 4 La at 3.35 Å", "Ga1": "4 Pd at 2.55 Å, 4 Zn at 3.12 Å and 4 La at 3.35 Å", "Ga2": "5 Pd (1 at 2.50 and 4 at 2.53 Å) and 4 La at 3.37 Å"}, "shortest_distances_of_other_pairs_Å": {"Ga–Ga": 3.98}, "lowest_mixture_of_other_formulas": [{"formula": "LaPd2Ga2", "space_group": "P4/nmm", "share_of_atoms": 0.667, "formation_energy_eV_per_atom": -0.87, "structure_is_from": "the Materials Project"}, {"formula": "LaPd2Zn3", "space_group": "P6/mmm", "share_of_atoms": 0.2, "formation_energy_eV_per_atom": -0.64, "structure_is_by_analogy": true}, {"formula": "LaPd2Ga", "space_group": "Pnma", "share_of_atoms": 0.133, "formation_energy_eV_per_atom": -0.898, "structure_is_from": "the Materials Project"}], "energy_above_that_mixture_meV_per_atom": 0}, "notes_on_the_results": {"notes": ["The formation energy is relative to double hcp La, fcc Pd (ferromagnetic in r²SCAN, unlike the real metal; the moments lower that metal by about 10 meV per Pd atom), hcp Zn and α-Ga.", "The relaxed crystal is itself among the listed phases, one from Alexandria.", "No lower state came from starting with parallel or opposed spins."]}, "run_times": {"relaxation_and_ground_state": ["The learned potential PET-MAD, first guess at the structure, which DFT may not use (10 atoms): 12 s on 4 vCPUs (AMD EPYC).", "r²SCAN single point, 8 runs (10 atoms): from 12 s (196 k-points, light settings) to 34 s (432 k-points) on 4 vCPUs (AMD EPYC), summing to 3.0 min.", "r²SCAN single point, 4 runs (20 atoms, spin-polarised, light settings): from 16 s (98 k-points) to 35 s (96 k-points) on 16 vCPUs (AMD EPYC), summing to 91 s.", "r²SCAN relaxation (10 atoms, 196 k-points, 4 steps): 13 s on 4 vCPUs (AMD EPYC).", "r²SCAN relaxation (10 atoms, 432 k-points, 4 steps): 14 s on 16 vCPUs (AMD EPYC).", "r²SCAN single point with band energies (10 atoms, 256 k-points, bands at 115 k-points): 15 s on 16 vCPUs (AMD EPYC).", "Together these used 46 vCPU-minutes."]}}